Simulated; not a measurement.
{"formula": "Mg4P6N12Te", "space_group": "I-43m", "property": "spin–orbit splittings at the band edges", "method": {"name": "r²SCAN with spin–orbit coupling", "program": "dft", "known_error": "In our tests on 11 semiconductors with no atom heavier than tellurium, r²SCAN's split-off energies were typically 5% under the measured ones (in Carrier and Wei, arXiv:cond-mat/0403409), while its gaps are usually too narrow, and its spin splittings have had only one test against measurement (Sakano et al., arXiv:1205.3005)."}, "notes": ["The bands, and so the gap, were made self-consistent with spin–orbit coupling, with no atom moved.", "The remaining notes are on the crystal's structure and ground state.", "The gap in r²SCAN is typically 20 to 30% too narrow, by our tests.", "With spin–orbit coupling a gap in r²SCAN is usually too narrow, so it needn't be nearer the real one than the gap without."], "values": {"r²SCAN_gap_without_the_coupling_eV": 5.49, "r²SCAN_gap_with_the_coupling_eV": 5.36, "valence_top_at": "Γ", "conduction_bottom_at": "Γ", "valence_split_off_energy_eV": 0.38, "valence_spin_splitting_meV": 0, "conduction_spin_splitting_meV": 0, "conduction_spin_splitting_coefficient_α_eV_Å": "under 0.05"}, "structure": {"cell": {"a": 8.411}, "sites": [["Mg", "8c", 0.1874, 0.1874, 0.1874], ["P", "12d", 0.25, 0.5, 0], ["N", "24g", 0.1451, 0.1451, 0.4256], ["Te", "2a", 0, 0, 0]], "relaxed_in": "r²SCAN", "starting_structure": "a guess, made by putting other elements into another crystal's structure, and relaxing or resizing it with learned potentials"}, "ground_state": {"method": "r²SCAN", "program": "dft", "energy_above_hull_meV_per_atom": 0, "magnetic_order": "none"}, "notes_on_the_results": {"notes": ["Without the coupling, the valence edge at Γ is a threefold level. With it, the edge there is fourfold, counting spins, and a twofold level lies 376 meV lower, which is the split-off energy.", "Without the coupling, the conduction edge isn't a threefold level that lies clear of the other bands, so it gets no split-off energy.", "Spins at the valence edge: the band's two branches lie within 1 meV of each other. At Γ the level is fourfold, or nearly, so no one linear coefficient describes it.", "Spins at the conduction edge: the band's two branches lie within 1 meV of each other. Near Γ they have no splitting that is linear in k, or one with a coefficient under 0.05 eV Å."]}, "run_times": {"this_property": ["r²SCAN+SOC single point with band energies (23 atoms, 32 k-points, with a search for the band edges over many further k-points): 39 s on 16 vCPUs (AMD EPYC)."]}}